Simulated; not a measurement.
{"formula": "SrHfO3", "space_group": "Pnma", "property": "relaxed structure and ground state", "method": {"name": "optB88-vdW", "program": "VASP 6.6.1", "in_general": "The crystal is relaxed with density functional theory in VASP, a plane-wave PAW code, using optB88-vdW, a nonlocal van der Waals functional, with spin. DFT starts from a learned potential's guess (PET-MAD or PET-OMat) where that lies near the starting structure, and from the starting structure too where the guess goes far. A few collinear magnetic orders are tried wherever a moment survives, and the relaxation keeps the starting symmetry unless such an order lowers it. All this is at 0 K, for perfectly ordered crystals, without zero-point energy, spin–orbit coupling or a Hubbard U. VASP gives the energies, forces and stresses, and our own optimiser moves the atoms and the cell, with the stress corrected for the finite cutoff."}, "structure": {"cell": {"a": 5.821, "b": 8.192, "c": 5.785}, "sites": [["Sr", "4c", 0.0285, 0.25, 0.494], ["Hf", "4a", 0, 0, 0], ["O", "4c", 0.4835, 0.25, 0.5719], ["O", "8d", 0.2159, 0.5378, 0.7157]], "relaxed_in": "optB88-vdW", "starting_structure": "a calculated one from the Materials Project", "before_relaxation": {"space_group": "Pnma", "cell": {"a": 5.777, "b": 8.141, "c": 5.761}, "sites": [["Sr", "4c", 0.0244, 0.25, 0.4948], ["Hf", "4a", 0, 0, 0], ["O", "4c", 0.4866, 0.25, 0.5663], ["O", "8d", 0.2193, 0.5348, 0.7193]]}}, "values": {"volume_Å3_per_atom": 13.79, "density_g_per_cm3": 7.56, "formation_energy_eV_per_atom": -3.674, "band_gap_eV": 4.25, "least_direct_gap_eV": 4.25, "magnetic_order": "none"}, "notes_on_the_results": {"notes": ["Relaxed SrHfO₃: space group Pnma, 20 atoms in the primitive cell, 13.79 Å³ per atom, 7.56 g/cm³", "Neighbours: Sr has 10 O at 2.52 to 3.28 Å [2 more O at 3.42 Å]. Hf has 6 O at 2.09 Å [HfO₆ octahedron]. O1 has 2 Hf at 2.09 Å (156° apart) and 4 Sr (2 at 2.52 to 2.69 and 2 at 3.20 to 3.28 Å). O2 has 2 Hf at 2.09 Å (157° apart) and 3 Sr (1 at 2.55, 1 at 2.80 and 1 at 2.90 Å). The shortest Sr–Hf distance is 3.42 Å.", "Formation energy: −3.674 eV per atom, from fcc Sr (space group Fm-3m), hcp Hf (space group P6_3/mmc) and O₂ molecules.", "Magnetism: no moments survive from a start with parallel spins.", "Band gap (optB88-vdW): 4.25 eV, direct, at Γ. The valence bands are as high at a point near k = (0.43, 0.12, 0.5), to within 0.01 eV. Here k is in the reciprocal axes of the conventional cell."]}, "run_times": {"this_calculation": ["VASP, optB88-vdW single point, 2 runs (20 atoms): 1.9 min (72 k-points) and 2.5 min (24 k-points, spin-polarised, light settings) on 32 vCPUs (AMD EPYC).", "The learned potential PET-OMat, finite-difference Hessian to precondition DFT's relaxation (20 atoms): 10 s on 4 vCPUs (AMD EPYC).", "VASP, optB88-vdW relaxation (20 atoms, 24 k-points, 3 steps): 3.0 min on 32 vCPUs (AMD EPYC).", "VASP, optB88-vdW single point with band energies (20 atoms, 36 k-points, bands at 97 k-points): 4.4 min on 32 vCPUs (AMD EPYC).", "Together these used 6.3 vCPU-hours."]}}